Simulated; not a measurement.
{"formula": "C16H10Cl4O6Zn", "space_group": "P-1", "property": "doping limits", "method": {"name": "r²SCAN+rVV10 supercells of the charged native defects, at one k-point, corrected for their size, and set against HSE06's band edges", "program": "VASP 6.6.1, with our DFT code for the band edges and the permittivity, and pydefect 0.10.1 for the correction", "known_error": "Where two crystals' limits differed by 0.75 eV or more, the one with the lower value had reached the higher measured carrier density in 26 of 26 p-type pairs, mostly against three oxides, and 36 of 47 n-type ones, and in wide gaps the limits can be too hopeful by 0.7 eV or more."}, "notes": ["A limit is the Fermi level at which the first of these native defects costs nothing, and says nothing of whether a dopant dissolves or is shallow. The growth may be as rich in Cl as the element is at 0 K, and isn't limited by the hot gas.", "The remaining notes are on the crystal's structure and ground state.", "The gap in r²SCAN+rVV10 is typically 20 to 30% too narrow, by our tests."], "structure": {"cell": {"a": 4.666, "b": 10.249, "c": 18.537, "alpha": 80.19, "beta": 90.49, "gamma": 83.2}, "sites": [["Zn", "2i", 0.1704, 0.0373, 0.4127], ["H", "2i", 0.1682, 0.6113, 0.9017], ["H", "2i", 0.1877, 0.6021, 0.4598], ["H", "2i", 0.2365, 0.3355, 0.2662], ["H", "2i", 0.3412, 0.063, 0.0252], ["H", "2i", 0.3099, 0.3247, 0.8016], ["H", "2i", 0.39, 0.7678, 0.8109], ["H", "2i", 0.3754, 0.0814, 0.2372], ["H", "2i", 0.425, 0.9129, 0.2777], ["H", "2i", 0.4993, 0.6251, 0.5091], ["H", "2i", 0.4541, 0.3063, 0.3895], ["C", "2i", 0.0532, 0.0107, 0.112], ["C", "2i", 0.1039, 0.7172, 0.8974], ["C", "2i", 0.1007, 0.2354, 0.0567], ["C", "2i", 0.1392, 0.7733, 0.5099], ["C", "2i", 0.1555, 0.9438, 0.8411], ["C", "2i", 0.1811, 0.0994, 0.0611], ["C", "2i", 0.2299, 0.8069, 0.8461], ["C", "2i", 0.2426, 0.4218, 0.6897], ["C", "2i", 0.2638, 0.6295, 0.5104], ["C", "2i", 0.3016, 0.5265, 0.635], ["C", "2i", 0.3, 0.97, 0.6756], ["C", "2i", 0.3593, 0.4063, 0.7601], ["C", "2i", 0.3881, 0.4017, 0.2784], ["C", "2i", 0.4596, 0.0014, 0.7411], ["C", "2i", 0.4562, 0.5042, 0.2248], ["C", "2i", 0.489, 0.6138, 0.6517], ["O", "2i", 0.0304, 0.9717, 0.6787], ["O", "2i", 0.0623, 0.2019, 0.4479], ["O", "2i", 0.1734, 0.5353, 0.5678], ["O", "2i", 0.2517, 0.8564, 0.4645], ["O", "2i", 0.2729, 0.0394, 0.795], ["O", "2i", 0.435, 0.9455, 0.6197], ["Cl", "2i", 0.0276, 0.3059, 0.669], ["Cl", "2i", 0.1517, 0.8416, 0.1178], ["Cl", "2i", 0.2622, 0.3445, 0.9925], ["Cl", "2i", 0.3036, 0.5222, 0.1378]], "relaxed_in": "r²SCAN+rVV10", "starting_structure": "a measured one from the Crystallography Open Database"}, "values": {"host_band_gap_eV": 4.28, "p_type_limit_above_valence_band_eV": null, "n_type_limit_below_conduction_band_eV": null, "growth_for_these_limits": "the only one that competing phases leave"}, "ground_state": {"method": "r²SCAN+rVV10", "program": "our DFT code", "energy_above_hull_meV_per_atom": 284, "magnetic_order": "none"}, "notes_on_the_results": {"notes": ["The limits are from vacancies of Zn, H, C, O and Cl; the vacancy of a whole C₈H₅Cl₂O₃ group; interstitial Zn, H, C, O and Cl; the antisites Zn on H, Zn on C, Zn on O, Zn on Cl, H on Zn, H on C, H on O, H on Cl, C on Zn, C on H, C on O, C on Cl, O on Zn, O on H, O on C, O on Cl, Cl on Zn, Cl on H, Cl on C and Cl on O. Of the sites of H, C, O and Cl, only three each were calculated. Net charges are in brackets, with any spin. The elements' usual charges are no guide here, so each is taken with its electrons paired at growing charges of both signs, up to one that is too great for it, and beyond 4 only as far as its ions' full charges lead. Unpaired electrons are tried where one of those states has a level for them. A listed state needn't be the defect's stable one anywhere in the gap, and at a high charge may include carriers that the host traps beside it. A defect that rebuilds its bonds in a way that wasn't calculated may cost less, which would make a limit too hopeful. No group was calculated as an interstitial. The supercell has 148 atoms, and its images lie 9.3 Å apart. There, at one mean-value k-point, away from Γ, VASP relaxed 584 defect structures with PBEsol, and then, with r²SCAN+rVV10, each defect's best at each charge that it held. A relaxation stops, often at its first step in the second functional, once it is predicted to gain under 4 meV more in the first or 8 meV in the second, and that gain is counted. One that runs out of steps may have up to 50 meV left. The size correction (after Kumagai and Oba) uses a static permittivity of 3.1 to 3.9 by axis.", "Aligned by the mean electrostatic potential, HSE06's valence-band top lies 0.43 eV below r²SCAN+rVV10's, and its conduction-band bottom 0.44 eV above r²SCAN+rVV10's, whose gap is 3.42 eV with the supercell's settings. The chemical potentials are bounded by the crystal's competing phases, calculated in our DFT code with r²SCAN+rVV10 at 0 K, and by H₂ and O₂ at 1000 K and 1 bar, with free energies from CODATA and the NIST-JANAF tables. Any lower form of its own formula is ignored. These energies put the crystal 284 meV per atom above its competing phases of other formulas, so it is taken as level with them, which narrows the chemical potentials' range or fixes them. No growth is in equilibrium with so unstable a crystal. Its own atoms' chemical potentials are on average 0.28 eV higher than those that are used, and one element's may be many times that, which could shift a limit either way. By that average the C₈H₅Cl₂O₃ vacancy, which sets the p-type limit, would cost 5.1 eV more. So that limit doesn't count as a value, by any hybrid's band edges.", "p-type limit, only for information: 3.06 eV, counted from the valence-band top into the gap. With the Fermi level there, the C₈H₅Cl₂O₃ vacancy (+) costs nothing. This is with chemical potentials, counted from the elements at 0 K, of −2.34 eV for Zn, −0.60 eV for H, 0.00 eV for C, −2.08 eV for O and −0.96 eV for Cl, in equilibrium with elemental C, solid CO₂ from the Materials Project, solid ZnCl₂ from the Materials Project, solid (H₃O)Cl from the Materials Project and solid (H₃O)Cl·2H₂O from the Materials Project. By these energies the crystal can't form from H₂ and O₂ at 1000 K and 1 bar (−0.71 eV for H and −1.10 eV for O).", "In that growth, with the Fermi level at the valence-band top, the formation energies, in the order in which the donors would pin it, are −3.06 eV for the C₈H₅Cl₂O₃ vacancy (+), 0.53 eV for interstitial H (+), 0.61 eV for C on H (+), 0.92 eV for Cl on C (+), 0.97 eV for O on Cl (+), 1.23 eV for O on H (+), 1.27 eV for H on O (+), 1.35 eV for the H vacancy (+), 1.40 eV for Cl on O (+), 3.12 eV for interstitial Zn (2+), 1.60 eV for H on C (+), 3.40 eV for the C vacancy (2+), 1.89 eV for O on C (+, spin 1/2), 1.90 eV for Zn on H (+), 2.10 eV for the C vacancy (+, spin 1/2), 4.58 eV for Zn on O (2+), 4.58 eV for C on Zn (2+), 2.34 eV for interstitial Cl (+), 2.40 eV for Zn on C (+, spin 1/2), 2.47 eV for Zn on Cl (+), 2.70 eV for the Cl vacancy (+), 2.74 eV for C on O (+, spin 1/2), 3.66 eV for C on Zn (+, spin 1/2), 3.67 eV for interstitial Zn (+, spin 1/2), 3.83 eV for C on Cl (+) and 5.46 eV for Zn on O (+, spin 1/2). Where a defect costs more at a greater charge, by these energies it never takes that charge with the Fermi level in the gap. Around the C₈H₅Cl₂O₃ vacancy (+), one Zn atom nearby moves 1.4 Å.", "n-type limit: not settled, since a calculation gave no energy for C on Zn (4−) and the whole cell rearranged around one form of the C₈H₅Cl₂O₃ vacancy (−), which might pin first. The structures that did settle put it at 3.77 eV or more, counted from the conduction-band bottom into the gap. With the Fermi level at that value, the C₈H₅Cl₂O₃ vacancy (−) costs nothing. This is in the same growth.", "In that growth, with the Fermi level at the conduction-band bottom, the formation energies, in the order in which the acceptors would pin it, are −3.77 eV for the C₈H₅Cl₂O₃ vacancy (−), −2.66 eV for interstitial Cl (−), −2.61 eV for H on Zn (−), −3.62 eV for the Zn vacancy (2−), −1.65 eV for Cl on H (−, spin 1/2), −2.85 eV for Cl on H (2−), −1.31 eV for O on Cl (−), −1.22 eV for O on H (−), −1.11 eV for H on O (−), −2.01 eV for Cl on Zn (2−, spin 1/2), −0.96 eV for the H vacancy (−), −0.92 eV for H on C (−), −0.81 eV for interstitial H (−), −0.60 eV for Cl on O (−), −0.94 eV for the C vacancy (2−), −0.68 eV for C on O (2−), −0.31 eV for C on O (−, spin 1/2), −0.31 eV for Cl on Zn (−), −0.29 eV for the C vacancy (−, spin 1/2), −0.33 eV for O on Zn (2−), −0.10 eV for C on H (−), 0.81 eV for Zn on C (2−), 0.85 eV for interstitial C (2−), 1.70 eV for H on C (3−), 0.57 eV for the Cl vacancy (−), 1.31 eV for C on Zn (2−), 0.67 eV for O on C (−, spin 1/2), 0.71 eV for interstitial C (−, spin 1/2), 1.74 eV for the O vacancy (2−), 1.76 eV for H on C (2−, spin 1/2), 0.97 eV for the O vacancy (−, spin 1/2), 1.96 eV for O on C (2−), 3.13 eV for Zn on H (3−), 2.54 eV for Zn on H (2−, spin 1/2), 5.31 eV for Zn on O (3−, spin 1/2), 3.79 eV for Zn on O (2−), 2.08 eV for Zn on Cl (−), 2.46 eV for Zn on H (−), 2.47 eV for Zn on C (−, spin 1/2), 2.72 eV for Cl on C (−), 3.04 eV for C on Cl (−, spin 1) and 3.16 eV for Zn on O (−, spin 1/2). Where a defect costs more at a greater charge, by these energies it never takes that charge with the Fermi level in the gap. For the C vacancy (4−), interstitial Zn (2−), interstitial O (2−), Zn on C (4−), H on O (3−), C on H (3−), a lower form of O on C (2−), O on C (4−), Cl on Zn (3−) and a lower form of Cl on C (−) there is only a rough estimate from PBEsol, by which each would pin the Fermi level later. Around the C₈H₅Cl₂O₃ vacancy (−), one Zn atom nearby moves 1.7 Å.", "HSE06 often falls short in a gap this wide. DD-RSH-CAM, a hybrid whose exact exchange follows the crystal's screening in r²SCAN, puts the band edges 6.1 eV apart, by our DFT code and without spin–orbit coupling. In oxides that is often 0.5 eV or more too wide. With its edges in place of HSE06's, the same defects would give a p-type limit of 4.01 eV. In our tests on four oxides and nitrides, published n-type limits lay within about 0.2 eV of DD-RSH-CAM's, and three p-type ones between the two hybrids'.", "The Zn vacancy (2+), the Zn vacancy (+), the H vacancy (3+), the H vacancy (2+), the C vacancy (4+), the C vacancy (3+), the O vacancy (2+), the O vacancy (+), the Cl vacancy (3+), the Cl vacancy (2+), the C₈H₅Cl₂O₃ vacancy (3+), the C₈H₅Cl₂O₃ vacancy (2+), interstitial Zn (4+), interstitial Zn (3+), interstitial H (3+), interstitial H (2+), interstitial C (2+), interstitial C (+), interstitial O (2+), interstitial O (+), interstitial Cl (3+), interstitial Cl (2+), Zn on H (3+), Zn on H (2+), Zn on C (2+), Zn on O (4+), Zn on O (3+), Zn on Cl (3+), Zn on Cl (2+), H on Zn (+), H on C (3+), H on C (2+), H on O (3+), H on O (2+), H on Cl (2+), H on Cl (+), C on Zn (4+), C on Zn (3+), C on H (3+), C on H (2+), C on O (2+), C on Cl (3+), C on Cl (2+), O on Zn (2+), O on Zn (+), O on H (3+), O on H (2+), O on C (2+), O on Cl (3+), O on Cl (2+), Cl on Zn (+), Cl on H (2+), Cl on H (+), Cl on C (3+), Cl on C (2+), Cl on O (3+), Cl on O (2+), the Zn vacancy (−) and O on Zn (−) are left out, since each doesn't hold that charge here, and takes electrons from the valence band or from distant atoms. The Zn vacancy (4−), the Zn vacancy (3−), the H vacancy (3−), the H vacancy (2−), the O vacancy (4−), the O vacancy (3−), the Cl vacancy (3−), the Cl vacancy (2−), the C₈H₅Cl₂O₃ vacancy (3−), interstitial Zn (4−), interstitial Zn (3−), interstitial H (3−), interstitial H (2−), interstitial C (4−), interstitial C (3−), interstitial O (4−), interstitial Cl (3−), interstitial Cl (2−), Zn on O (4−), Zn on Cl (3−), Zn on Cl (2−), H on Zn (3−), H on Zn (2−), H on Cl (2−), H on Cl (−), C on O (4−), C on O (3−), C on Cl (3−), O on Zn (4−), O on Zn (3−), O on H (3−), O on H (2−), O on C (6−), O on Cl (3−), O on Cl (2−), Cl on H (4−), Cl on H (3−), Cl on C (3−), Cl on C (2−) and Cl on O (3−) are left out, since each doesn't hold that charge here, and gives electrons to the conduction band or to distant atoms. Interstitial O (3−), C on Zn (−), C on Cl (2−) and Cl on O (2−) are left out, since each gave no energy, so a limit may in truth lie deeper in the gap. Whether a defect holds a charge was tested only in PBEsol or r²SCAN, so a state that is left out might be held with the Fermi level between r²SCAN's band edge and HSE06's. One of the runs for each of the C vacancy (2+), the C vacancy (4+), the Cl vacancy (+), interstitial H (+), interstitial C (2+), interstitial O (2+), interstitial Cl (+), interstitial Cl (3+), Zn on C (2+), Zn on O (2+), Zn on Cl (3+), H on Zn (+), H on C (+), H on C (3+), H on O (+), H on O (3+), C on Zn (2+), C on Zn (4+), C on H (+), C on H (3+), C on Cl (+), C on Cl (3+), O on C (2+), Cl on C (+), Cl on C (3+), the C vacancy (2−), the C vacancy (4−), the O vacancy (2−), the C₈H₅Cl₂O₃ vacancy (3−), interstitial C (2−), interstitial C (4−), interstitial O (2−), Zn on O (2−), Zn on O (4−), H on C (3−), C on H (3−), C on O (4−), C on Cl (3−), O on Zn (2−), O on Zn (4−), O on C (2−), O on C (4−), O on C (6−), Cl on Zn (3−), Cl on C (−), Cl on C (3−), Cl on O (−) and Cl on O (3−) gave no usable energy, so a cheaper form may have been missed. A hole or an electron in a wide orbital that is made of a band's own states is taken to move with that band's edge from r²SCAN to HSE06. The formation energies above include that change, which is 0.86 eV for the C vacancy (2+), 0.43 eV for C on O (+, spin 1/2), 0.43 eV for O on C (+, spin 1/2) and 0.87 eV for O on C (2−).", "The remaining notes are on the crystal's structure and ground state.", "Its volume ends 5% smaller than in the measured structure from which it began. The calculation leaves out thermal and zero-point expansion."]}, "run_times": {"this_property": ["Our DFT code, r²SCAN single point, 2 runs (74 atoms): 9 s (12 k-points) and 27 s (48 k-points) on 16 vCPUs (AMD EPYC).", "Our DFT code, r²SCAN single point with band energies, 3 runs (74 atoms): from 15 s (30 k-points, bands at 4 k-points) to 23 s (12 k-points, bands at 22 k-points) on 16 vCPUs (AMD EPYC), summing to 61 s.", "Our DFT code, HSE06 single point with band energies (74 atoms, 8 k-points, bands at 2 k-points): 6.5 min on 32 vCPUs (Intel Xeon).", "Our DFT code, r²SCAN DFPT Γ-point phonons, permittivity and Born charges with their ground state (74 atoms, 12 k-points, further k-points of its own for the field's response): 3.3 min on 16 vCPUs (AMD EPYC).", "pydefect, finite-size charge corrections, 551 runs: 2 to 6 s each on 4 vCPUs, summing to 28 min.", "Our DFT code, r²SCAN DFPT permittivity and Born charges with their ground state (74 atoms, 12 k-points, further k-points of its own for the field's response): 42 s on 16 vCPUs (Intel Xeon).", "Our DFT code, RPA@r²SCAN dielectric matrix at one q-point with its ground state (74 atoms, 2 k-points, 3,617 empty bands, 100 eV screening cutoff): 7.7 min on 16 vCPUs (Intel Xeon).", "Our DFT code, DD-RSH-CAM single point (74 atoms, 8 k-points): 3.5 min on 32 vCPUs (Intel Xeon).", "Our DFT code, DD-RSH-CAM's screened stand-in single point with band energies (74 atoms, 8 k-points, bands at 2 k-points): 15 min on 32 vCPUs (Intel Xeon).", "Its runs, timed or not, include those on the perfect crystal, and any on an element, but not those behind its hull of competing phases."]}}